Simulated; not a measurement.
{"material": "TlBi2", "space_group": "P6/mmm (191)", "method": "Plane-wave PAW DFT in our DFT code, on a perfect, fully ordered crystal, which may really be disordered, or stable only at another pressure or temperature. The main method, r²SCAN, relaxed it at 0 K within its space group, and searched its primitive cell for a lower electronic or magnetic state. Its Fermi surface is in r²SCAN, PBEsol, LAK (the meta-GGA of Lebeda, Aschebrock and Kümmel), HSE06 and r²SCAN with spin–orbit coupling, all from that structure and any moments, with no further search. Spin–orbit coupling is left out unless it's named. The interpolated bands were cut into sheets at a row of energies, for a thermal mean at 295 K, and Chambers's formula was summed over the electrons' semiclassical orbits on them, without magnetic breakdown. Except in any section on phonons, the scattering isn't calculated. Every state is assumed to have either the same mean free path λ or the same relaxation time, whose size then cancels from the weak-field Hall coefficient. In r²SCAN, PBEsol, LAK and HSE06 the sheets are the program's coarser ones, since the run with the usual ones failed. The Hall tensors for assumed scattering in r²SCAN, PBEsol, LAK and HSE06, at 295 K, and any bands' parts of them, come instead from further runs, in which our own code summed the weak-field limit of Chambers's formula over the sheets' triangles, with no orbits. Those sheets were cut at the usual accuracy, though in r²SCAN, PBEsol, LAK and HSE06 without the program's optional refinement.", "definitions": "The Hall tensor R is that of E = (R B) × J, and is negative for electrons. Its mean is a third of its trace. The Hall density is 1/|eR|, from that mean, and counts the carriers only for a single round pocket. ρλ is the resistivity times an equal path, and its mean is that of the mean conductivity. The Hall mobility is the size of the mean R over the mean resistivity, so in an anisotropic metal it mixes directions. It's left out where the anisotropy is extreme, or puts it above the mobility for every choice of axes. The ballistic conductance is per area of the named plane. x lies along a, y in the plane of a and b, and z at right angles to both.", "tests": "Our tests, as shares of a Hall tensor's largest component (or of 0.5e-10 m³/C, if that is more), for assumed scattering: in the main method, finer meshes and sheets moved about 4,000 metals' tensors at 0 K by a median 0.3%, about one in 100 by over 10%, and the worst by 56%. Our own sum over the triangles stands in for the orbits where the usual sheets failed, where ρλ differs over tenfold between directions, or where the tensors at 0 and 295 K lie very far apart. In PBEsol, VASP with BoltzTraP2 repeated 131 cells of up to 8 atoms within a median 2.5% for equal paths and 5% for equal times, though a tenth were over about 20% off, and the worst 73%. The finer settings moved the mean transverse magnetoresistance at 100 T nm by a median 0.3% of itself and up to 20%, where it's over 0.001%. HSE06's k-mesh is twice as coarse as the others', and neither it nor the phonons' meshes were tested.", "lab_check": "Our Hall coefficients missed their lab check, which was fixed beforehand for equal paths. In 15 nonmagnetic compounds at room temperature, two of them silicides and none an aluminide, the main method's differed from the measured ones by a median 59%, with one sign wrong, and 5 of 14 elements' signs were wrong too. For equal times the compounds' differed by 57%, with no sign wrong. With the phonons' own scattering they differed by 39%, with no sign wrong, in the 14 that gave a value. Most of the measurements are of films or were read off figures, and three doubtful ones were left out. Other studies of three of our worst misses, which we looked for only afterwards, differ from those used by up to tenfold and lie nearer to ours, so these figures may overstate our errors up to twofold.", "doubts": ["Dispersion may matter to its structure, and was left out, so any weakly bound layers or chains may lie too far apart.", "Some of these results are doubtful; see the notes after them."], "with_the_phonons'_scattering": {"method": "The linearised Boltzmann equation was solved at 295 K, at each functional's own 0 K lattice and without spin–orbit coupling, with harmonic phonons and their couplings from density-functional perturbation theory. It leaves out thermal expansion, anharmonicity, defects and all other scattering. The mean free path is ρλ over the resistivity, averaged over three axes.", "no_result": {"r²SCAN": "Its harmonic phonons have imaginary modes, of up to 6.2i meV, beside which the scattering has no converged value.", "PBEsol": "Its harmonic phonons have imaginary modes, of up to 2.4i meV, beside which the scattering has no converged value.", "RPBE": "Its harmonic phonons have imaginary modes, of up to 5.9i meV, beside which the scattering has no converged value."}}, "Hall_coefficient_at_295_K_for_assumed_scattering_1e-10_m3_C": {"r²SCAN": {"equal_mean_free_paths": {"field along a": -0.872, "field along c": -4.41, "mean": -2.05}, "equal_relaxation_times": {"field along a": 0.099, "field along c": -2.69, "mean": -0.832}}, "PBEsol": {"equal_mean_free_paths": {"field along a": -0.707, "field along c": -3.12, "mean": -1.51}, "equal_relaxation_times": {"field along a": 0.209, "field along c": -1.84, "mean": -0.475}}, "LAK": {"equal_mean_free_paths": {"field along a": -0.922, "field along c": -4.73, "mean": -2.19}, "equal_relaxation_times": {"field along a": 0.073, "field along c": -2.97, "mean": -0.94}}, "HSE06": {"equal_mean_free_paths": {"field along a": -0.809, "field along c": -3.83, "mean": -1.81}, "equal_relaxation_times": {"field along a": 0.137, "field along c": -2.26, "mean": -0.662}}, "r²SCAN with spin–orbit coupling": {"equal_mean_free_paths": {"field along a": -0.25, "field along c": -4.59, "mean": -1.7}, "equal_relaxation_times": {"field along a": -0.028, "field along c": -3.78, "mean": -1.28}}}, "its_mean_for_equal_paths": {"sign": "All 5 methods with a value have it negative, though they share that assumption.", "range_across_methods_1e-10_m3_C": 0.68, "as_percent_of_their_mean_size": 37.0}, "from_that_mean": {"r²SCAN": {"sign": "as of electrons", "Hall_density_1e22_per_cm3": 3.04, "Hall_density_per_atom": 0.974, "Hall_mobility_for_each_nm_of_path_cm2_V_s": 1.95}, "PBEsol": {"sign": "as of electrons", "Hall_density_1e22_per_cm3": 4.13, "Hall_density_per_atom": 1.32, "Hall_mobility_for_each_nm_of_path_cm2_V_s": 1.44}, "LAK": {"sign": "as of electrons", "Hall_density_1e22_per_cm3": 2.85, "Hall_density_per_atom": 0.913, "Hall_mobility_for_each_nm_of_path_cm2_V_s": 2.06}, "HSE06": {"sign": "as of electrons", "Hall_density_1e22_per_cm3": 3.44, "Hall_density_per_atom": 1.1, "Hall_mobility_for_each_nm_of_path_cm2_V_s": 1.73}, "r²SCAN with spin–orbit coupling": {"sign": "as of electrons", "Hall_density_1e22_per_cm3": 3.68, "Hall_density_per_atom": 1.18, "Hall_mobility_for_each_nm_of_path_cm2_V_s": 1.31}}, "by_band_in_r²SCAN_for_equal_paths": {"about": "The bands near the Fermi level, upwards in energy, but for those with next to no part. Two that a screw axis sticks together on a face of the zone count as one.", "bands": [{"percent_of_the_conductivity": 35.6, "part_of_the_mean_Hall_coefficient_1e-10_m3_C": 0.332}, {"percent_of_the_conductivity": 34.0, "part_of_the_mean_Hall_coefficient_1e-10_m3_C": 0.12}, {"percent_of_the_conductivity": 28.9, "part_of_the_mean_Hall_coefficient_1e-10_m3_C": -2.24}, {"percent_of_the_conductivity": 1.5, "part_of_the_mean_Hall_coefficient_1e-10_m3_C": -0.261}]}, "magnetoresistance": {"about": "The rise of the resistivity in a field, in % and to no finer than 0.001, for equal paths. It depends only on the field times the path. A mean is over fields and currents along x, y and z. These values have no lab check.", "transverse_mean": {"r²SCAN": {"100 T nm": 1.8, "1000 T nm": 36.0}, "PBEsol": {"100 T nm": 1.6, "1000 T nm": 36.0}, "LAK": {"100 T nm": 1.8, "1000 T nm": 36.0}, "HSE06": {"100 T nm": 1.8, "1000 T nm": 37.0}, "r²SCAN with spin–orbit coupling": {"100 T nm": 1.0, "1000 T nm": 31.0}}, "longitudinal_mean": {"r²SCAN": {"100 T nm": 0.56, "1000 T nm": 8.5}, "PBEsol": {"100 T nm": 0.5, "1000 T nm": 7.7}, "LAK": {"100 T nm": 0.56, "1000 T nm": 8.4}, "HSE06": {"100 T nm": 0.55, "1000 T nm": 8.3}, "r²SCAN with spin–orbit coupling": {"100 T nm": 0.3, "1000 T nm": 8.0}}, "in_r²SCAN_at_100_T_nm": {"field along x": {"current along x": 0.7, "current along y": 1.7, "current along z": 2.3}, "field along y": {"current along x": 1.7, "current along y": 0.72, "current along z": 2.3}, "field along z": {"current along x": 1.4, "current along y": 1.4, "current along z": 0.28}}}, "Fermi_surface": {"r²SCAN": {"rho_lambda_1e-16_ohm_m2": {"along a": 11.9, "along c": 8.53, "mean": 10.5}, "mean_speed_1e5_m_s": 12.7, "ballistic_conductance_1e15_S_m2": {"(0001)": 0.711, "(10-10)": 0.603, "(11-20)": 0.631, "(10-11)": 0.772}}, "PBEsol": {"rho_lambda_1e-16_ohm_m2": {"along a": 11.7, "along c": 8.69, "mean": 10.5}, "mean_speed_1e5_m_s": 12.3, "ballistic_conductance_1e15_S_m2": {"(0001)": 0.7, "(10-10)": 0.617, "(11-20)": 0.642, "(10-11)": 0.771}}, "LAK": {"rho_lambda_1e-16_ohm_m2": {"along a": 12.1, "along c": 8.48, "mean": 10.6}, "mean_speed_1e5_m_s": 12.7, "ballistic_conductance_1e15_S_m2": {"(0001)": 0.714, "(10-10)": 0.593, "(11-20)": 0.621, "(10-11)": 0.77}}, "HSE06": {"rho_lambda_1e-16_ohm_m2": {"along a": 11.8, "along c": 8.6, "mean": 10.5}, "mean_speed_1e5_m_s": 13.8, "ballistic_conductance_1e15_S_m2": {"(0001)": 0.707, "(10-10)": 0.613, "(11-20)": 0.639, "(10-11)": 0.773}}, "r²SCAN with spin–orbit coupling": {"rho_lambda_1e-16_ohm_m2": {"along a": 14.5, "along c": 10.7, "mean": 13.0}, "mean_speed_1e5_m_s": 9.98, "ballistic_conductance_1e15_S_m2": {"(0001)": 0.558, "(10-10)": 0.499, "(11-20)": 0.52, "(10-11)": 0.626}}}, "at_0_K": {"Hall_coefficient_1e-10_m3_C": {"r²SCAN": {"equal_mean_free_paths": {"field along a": -0.893, "field along c": -4.32, "mean": -2.03}, "equal_relaxation_times": {"field along a": 0.092, "field along c": -2.68, "mean": -0.831}}}, "largest_change_of_a_component_with_finer_meshes_and_sheets_in_r²SCAN": {"equal_mean_free_paths": {"1e-10_m3_C": 0.008, "percent_of_the_largest_component": 0.2}, "equal_relaxation_times": {"1e-10_m3_C": 0.012, "percent_of_the_largest_component": 0.5}}}, "copper_calculated_likewise": {"Hall_coefficient_at_295_K_1e-10_m3_C": {"with_the_phonons'_scattering": {"r²SCAN": -0.399, "PBEsol": -0.389, "RPBE": -0.477}, "equal_mean_free_paths": {"r²SCAN": -0.357, "PBEsol": -0.358, "LAK": -0.35, "HSE06": -0.375}, "equal_relaxation_times": {"r²SCAN": -0.452, "PBEsol": -0.453, "LAK": -0.444, "HSE06": -0.472}}, "transverse_magnetoresistance_at_100_T_nm_percent": {"r²SCAN": 0.027, "PBEsol": 0.027, "LAK": 0.027, "HSE06": 0.028}}, "structure_in_r²SCAN": {"conventional_cell": {"lengths_A": [5.7284, 5.7284, 3.3819], "angles_deg": [90.0, 90.0, 120.0]}, "primitive_vectors_A": [[5.7284, 0.0, 0.0], [-2.8642, 4.9609, 0.0], [0.0, 0.0, 3.3819]], "fractional_sites": [["Tl", 0.0, 0.0, 0.0], ["Bi", 0.3333, 0.6667, 0.5], ["Bi", 0.6667, 0.3333, 0.5]]}, "notes_on_the_results": {"doubts": ["Its lattice has imaginary harmonic phonons at 295 K in r²SCAN, PBEsol and RPBE, of up to 6.2i meV. Whether the real crystal keeps this structure wasn't calculated. In r²SCAN, PBEsol and RPBE the program warned that its phonons hadn't converged with their meshes.", "For a field along at least one axis, the Hall coefficient's sign depends on the scattering."]}, "run_times": ["r²SCAN relaxation of the crystal, with a search for lower electronic states, in our DFT code (3 atoms): 37 s on 32 vCPUs (AMD EPYC 9755).", "r²SCAN Fermi sheets at 295 K, with their orbits in a magnetic field, in our DFT code, in which at least one calculation stopped for want of memory: 61 s on 16 vCPUs (AMD EPYC).", "r²SCAN Fermi sheets at 295 K, with their orbits in a magnetic field, in our DFT code (3 atoms): 66 s on 16 vCPUs (Intel Xeon).", "r²SCAN Fermi sheets at 0 K, with their orbits in a magnetic field, in our DFT code, 2 runs (3 atoms): 38 to 78 s each on 16 vCPUs (Intel Xeon).", "PBEsol Fermi sheets at 295 K, with their orbits in a magnetic field, in our DFT code, in which at least one calculation stopped for want of memory: 117 s on 16 vCPUs (AMD EPYC 9755).", "PBEsol Fermi sheets at 295 K, with their orbits in a magnetic field, in our DFT code (3 atoms): 27 s on 16 vCPUs (Intel Xeon).", "LAK Fermi sheets at 295 K, with their orbits in a magnetic field, in our DFT code, in which at least one calculation stopped for want of memory: 72 s on 16 vCPUs (Intel Xeon).", "LAK Fermi sheets at 295 K, with their orbits in a magnetic field, in our DFT code (3 atoms): 47 s on 16 vCPUs (Intel Xeon).", "HSE06 Fermi sheets at 295 K, with their orbits in a magnetic field, in our DFT code, in which at least one calculation stopped for want of memory: 94 s on 16 vCPUs (AMD EPYC).", "HSE06 Fermi sheets at 295 K, with their orbits in a magnetic field, in our DFT code (3 atoms): 47 s on 16 vCPUs (Intel Xeon).", "r²SCAN with spin–orbit coupling Fermi sheets at 295 K, with their orbits in a magnetic field, in our DFT code (3 atoms): 152 s on 16 vCPUs (Intel Xeon).", "r²SCAN phonons and their Hall coefficient, in our DFT code (3 atoms): 343 s on 32 vCPUs (AMD EPYC).", "PBEsol relaxation of the crystal, with a search for lower electronic states, in our DFT code (3 atoms): 23 s on 32 vCPUs (Intel Xeon).", "PBEsol phonons and their Hall coefficient, in our DFT code (3 atoms): 383 s on 32 vCPUs (AMD EPYC 9755).", "RPBE relaxation of the crystal, with a search for lower electronic states, in our DFT code (3 atoms): 24 s on 32 vCPUs (Intel Xeon).", "RPBE phonons and their Hall coefficient, in our DFT code (3 atoms): 311 s on 32 vCPUs (AMD EPYC).", "r²SCAN Fermi sheets at 295 K, for the sum over their triangles, in our DFT code (3 atoms): 15 s on 16 vCPUs (AMD EPYC).", "PBEsol Fermi sheets at 295 K, for the sum over their triangles, in our DFT code (3 atoms): 19 s on 16 vCPUs (AMD EPYC).", "LAK Fermi sheets at 295 K, for the sum over their triangles, in our DFT code (3 atoms): 20 s on 16 vCPUs (AMD EPYC).", "HSE06 Fermi sheets at 295 K, for the sum over their triangles, in our DFT code (3 atoms): 37 s on 16 vCPUs (Intel Xeon)."]}